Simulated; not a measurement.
{"formula": "Pb4ZrTi3O12", "space_group": "I4mm", "property": "point defect", "of": {"defect": "Pb on Zr's site"}, "method": {"name": "HSE06 supercell at one k-point, with the atoms held where r²SCAN left them after a search in PBEsol, and corrected for its size", "program": "VASP 6.6.1, with our DFT code for the band gap and the permittivities, and pydefect 0.10.1 for the correction", "known_error": "This sort of defect wasn't checked systematically, but donors' levels deeper than 0.1 eV were 0.3 eV from measured ones on average, and anion vacancies' 0.5 eV."}, "notes": ["Charges from +2 to −2 were calculated, in a supercell of 80 atoms whose images lie 11.1 Å apart. There, at one mean-value k-point, away from Γ, VASP relaxed 16 defect structures with PBEsol, and then, with r²SCAN, the best at each charge that the defect held. A relaxation stops, often at its first step in the second functional, once it is predicted to gain under 4 meV more in the first or 8 meV in the second, and that gain is counted. One that runs out of steps may have up to 50 meV left. The size correction (after Kumagai and Oba) uses a static permittivity of 20 to 99 by axis.", "An electron that might trap itself beside it wasn't sought. Only the nearest neighbours are listed, so longer bonds may be left out.", "In such a compound of Pb and Ti, HSE06's gap may be too wide as well as too narrow, and the levels' depths err with it.", "The remaining notes are on the crystal's structure and ground state.", "The gap in r²SCAN is typically 20 to 30% too narrow, by our tests."], "structure": {"cell": {"a": 7.869, "c": 8.669}, "sites": [["Pb", "8c", 0.241, 0.241, 0], ["Zr", "2a", 0, 0, 0.2853], ["Ti", "2a", 0, 0, 0.7703], ["Ti", "4b", 0, 0.5, 0.2744], ["O", "2a", 0, 0, 0.0594], ["O", "2a", 0, 0, 0.5675], ["O", "4b", 0, 0.5, 0.0734], ["O", "8d", 0.2482, 0, 0.8185], ["O", "8d", 0.2601, 0, 0.3261]], "relaxed_in": "r²SCAN", "starting_structure": "an ordered model of a disordered alloy, made by putting other elements into a structure from the Materials Project or the Crystallography Open Database and relaxing it with the learned potential PET-OMat"}, "values": {"host_band_gap_eV": 3.33, "stable_charges": [0, -2], "transition_levels": [{"charges": "0/-2", "above_valence_band_eV": 1.92, "below_conduction_band_eV": 1.41}]}, "ground_state": {"method": "r²SCAN", "program": "our DFT code", "energy_above_hull_meV_per_atom": 17, "magnetic_order": "none"}, "notes_on_the_results": {"notes": ["VASP then ran HSE06 on three of the defect's structures and on the perfect cell, with the atoms held. Those are the states that were stable in r²SCAN or might become so, and the hybrid hasn't tested any other charge. The valence-band top is the perfect cell's highest level, moved by r²SCAN's step from its k-point to the true top, and the gap of 3.3 eV is HSE06's by our DFT code. These values leave out spin–orbit coupling, which narrows the ground state's gap by 0.02 eV.", "As the Fermi level rises through the gap, the defect's charge goes from 0 to −2. (0/−2) lies 1.92 eV above the valence-band top and 1.41 eV below the conduction-band bottom. It takes more than one electron at once (negative U), and there the charge −1 lies 0.24 eV higher. No positive state was found to be stable in the gap.", "Counting from the valence-band top, the study from r²SCAN's energies, in the same gap, has (0/−2) at 1.86 eV.", "At a charge of 0, it has 6 O at 2.07 to 2.45 Å, where Zr had 6 O at 1.96 to 2.45 Å. At a charge of −2, it has 5 O at 2.27 to 2.32 Å, where Zr had 5 O at 1.96 to 2.08 Å."]}, "run_times": {"this_property": ["Our DFT code, r²SCAN single point (20 atoms, 32 k-points): 10 s on 4 vCPUs (AMD EPYC).", "Our DFT code, HSE06 single point (20 atoms, 32 k-points): 41 s on 16 vCPUs (AMD EPYC).", "Our DFT code, r²SCAN single point with band energies (20 atoms, 4×4×4 k-mesh, bands at 4 k-points): 15 s on 4 vCPUs (AMD EPYC).", "Our DFT code, r²SCAN DFPT Γ-point phonons, permittivity and Born charges with their ground state (20 atoms, 75 k-points, 75-point k-mesh for the density and further k-points of its own for the field's response): 69 s on 16 vCPUs (AMD EPYC).", "Our DFT code, r²SCAN DFPT Γ-point phonons with their ground state (20 atoms, 6×6×6 k-mesh): 2.3 min on 16 vCPUs (AMD EPYC).", "pydefect, finite-size charge corrections, 23 runs: 2 to 6 s each on 4 vCPUs, summing to 67 s.", "Its runs, timed or not, include those on the perfect crystal, and the semilocal search for the defect's structures."]}}